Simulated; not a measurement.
{"formula": "La2Ru2Ga2C", "space_group": "C2/m", "property": "plasma frequency and Fermi velocity", "method": {"name": "r²SCAN", "program": "The DFT code and BoltzTraP2 26.3.1", "known_error": "In our tests on 28 metals, its plasma frequencies missed the measured ones by 13% in the median and were mostly too high, most of all in the magnets Fe and FeSn, at 1.7 and 2.6 times the measured."}, "notes": ["BoltzTraP2 interpolated the bands from 409 irreducible k-points. The sums over the Fermi surface are at 300 K, without spin–orbit coupling. The plasma frequency is Drude's, unscreened. All electrons are taken to have one mean free path λ, which isn't calculated. Correlations that make electrons heavier are left out."], "values": {"plasma_frequency_eV": 2.97, "rms_fermi_velocity_1e5_m_per_s": 3.96, "resistivity_times_mean_free_path_1e-16_ohm_m2": 23.0, "lowest_plasma_frequency_eV": 2.21, "highest_plasma_frequency_eV": 3.36, "resistivity_times_mean_free_path_along_best_axis_1e-16_ohm_m2": 18.7, "resistivity_times_mean_free_path_along_worst_axis_1e-16_ohm_m2": 38.1}, "structure": {"cell": {"a": 11.55, "b": 4.274, "c": 7.438, "beta": 130.33}, "sites": [["La", "4i", 0.4423, 0, 0.1764], ["Ru", "4i", 0.1929, 0, 0.2978], ["Ga", "4i", 0.1684, 0, 0.6108], ["C", "2a", 0, 0, 0]], "relaxed_in": "r²SCAN", "starting_structure": "a calculated one from the Alexandria database"}, "ground_state": {"method": "r²SCAN", "program": "dft", "energy_above_hull_meV_per_atom": 0, "magnetic_order": "none"}, "notes_on_the_results": {"notes": ["The plasma frequency is 3.36 eV along b, 3.19 at 12° from the normal to the bc plane and 2.21 at 12° from c, with a root mean square of 2.97. On their own k-mesh, these sums have 0.43 states per eV and atom at the Fermi level.", "The resistivity times λ is 18.7 × 10⁻¹⁶ Ω m² along b, 19.9 at 17° from the normal to the bc plane and 38.1 at 17° from c, with a harmonic mean of 23.0."]}, "run_times": {"this_property": ["r²SCAN single point with band energies, 3 runs (7 atoms, 360 k-points): from 11 s (bands at 152 k-points) to 14 s (bands at 320 k-points) on 16 vCPUs (AMD EPYC), summing to 37 s.", "BoltzTraP2, band interpolation and Boltzmann transport, 2 runs (7 atoms, 4 bands): 3 s (152 irreducible k-points) and 4 s (409 irreducible k-points) on 4 vCPUs (AMD EPYC).", "Together these used 10 vCPU-minutes."]}}